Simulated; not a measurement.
{"material": "amorphous C₅₂Si₂₅H₂₃ at 2.574 g/cm³", "family": "covalent amorphous films", "design": {"base": "C", "second": "Si", "second_percent": 25, "third": "H", "third_percent": 23, "fourth": null, "fourth_percent": 0, "packing": 102}, "nominal_atomic_percent": {"C": 52.0, "H": 23.0, "Si": 25.0}, "method": "One cell of this glass, which learned potentials quenched from the melt and DFT then relaxed. One cell's values scatter about the glass's. Springs hindered gas molecules from forming while it was hot, and where there is Si they also hinder any O from bonding to C or H. The density is an input. So fast a quench leaves far more dangling bonds than a real film has, and the composition may really crystallise or unmix. VASP then calculated the cells in r²SCAN+rVV10 at one k-point, without spin. A cell counts as relaxed if no force is over 0.15 eV/Å. A learned potential proposes how the ions follow a strain or a field, and directions in which it slides are pinned. That can leave one cell's modulus a fifth too high. The moduli are Voigt's averages, an upper bound. Neighbours are counted within 0.4 Å of the sum of their covalent radii but not across four-membered rings, and their means are over the atoms other than hydrogen. The mean bond length averages each kind of bond's median, and leaves out bonds to hydrogen. The formation energy is from the elements' crystals and molecules, whose runs had their own cutoff and k-meshes, with no correction. The electrons' responses are plain r²SCAN's. The spectrum is of independent electrons on a finer mesh, with the empty bands raised by HSE06's shift. The index is at 633 nm, from ε∞ in a finite field, with that spectrum's dispersion. A defect's absorption can pull a cell's index below √ε∞.", "check_against_measurements": {"summary": "Against measurements on deposited films, at their measured densities, this method's mean error, and its root-mean-square error in a change, were: Young's modulus 15% high and 31% (9 cases, and 4 with no value); index 31% high and 76% (10 cases, and 7 with no value); dielectric constant κ 4% low and 23% (13 cases, and 1 with no value). Over amorphous materials of all sorts, they were 1% high and 2% for 50 bond lengths, and 1% high and 13% for 53 coordination numbers. The index did no better than predicting no change. No formation energy or thermal conductivity was compared.", "properties": {"Young's modulus": {"bar": "missed, with an error in a change of 31%, against a bar of 22% and 143% for predicting no change", "least_change_taken_as_resolved": "37%"}, "dielectric constant κ": {"bar": "missed, with an error in a change of 23%, against a bar of 15% and 40% for predicting no change", "least_change_taken_as_resolved": "27%"}, "mean bond length": {"bar": "missed, with an error in a change of 2.7% among films, against a bar of 2% and 22% for predicting no change", "least_change_taken_as_resolved": "4%"}, "mean coordination number": {"bar": "missed, with an error in a change of 13% (15% among films), against a bar of 10% and 69% for predicting no change", "least_change_taken_as_resolved": "17%"}}, "failed": {"refractive index": "an error in a change of 76%, against a bar of 3.5% and 18% for predicting no change"}}, "atoms_in_the_cell": {"C": 63, "H": 28, "Si": 30}, "density_g_per_cm3": 2.574, "youngs_modulus_gpa": 203.12, "mean_coordination": 3.871, "mean_bond_length_angstrom": 1.798, "formation_energy_ev_per_atom": 0.311, "pressure_gpa": 6.904, "bulk_modulus_gpa": 148.645, "shear_modulus_gpa": 79.827, "hse06_gap_between_levels_at_gamma_ev": 0.332, "failures": ["It gave no response to a field. Its gap in r²SCAN is under 0.25 eV, which is too narrow for a finite field."], "structure_from_the_learned_potential": {"cubic_cell_side_angstrom": 10.164, "positions_angstrom": {"C": [[6.702, 2.776, 8.825], [3.686, 3.077, 1.783], [4.069, 8.438, 1.278], [6.539, 8.994, 7.188], [7.397, 9.375, 6.078], [6.466, 4.464, 1.234], [9.092, 6.31, 4.176], [5.807, 2.281, 7.838], [7.225, 0.416, 5.187], [7.631, 3.426, 5.104], [9.423, 2.799, 8.68], [1.101, 5.123, 8.321], [5.78, 2.002, 3.847], [8.619, 5.561, 9.971], [0.695, 3.969, 1.199], [6.643, 8.662, 2.538], [2.81, 3.029, 6.728], [7.63, 7.96, 3.364], [7.027, 3.903, 6.337], [4.881, 1.169, 8.102], [6.977, 9.922, 8.386], [0.044, 1.68, 7.978], [7.646, 6.881, 4.142], [2.678, 5.929, 2.395], [1.555, 5.482, 5.283], [4.41, 0.136, 7.027], [4.493, 5.6, 7.224], [1.902, 2.332, 9.502], [6.039, 0.738, 4.285], [0.743, 6.82, 0.314], [9.775, 6.735, 7.076], [8.707, 8.895, 6.292], [8.819, 8.742, 2.973], [1.3, 9.826, 2.841], [9.88, 9.394, 5.696], [9.663, 3.578, 2.1], [9.017, 2.918, 5.16], [5.611, 5.589, 1.854], [2.81, 1.426, 4.641], [0.992, 8.701, 5.615], [1.206, 1.259, 8.819], [9.915, 7.879, 2.383], [7.479, 9.035, 9.514], [5.761, 3.013, 6.606], [6.327, 6.331, 4.651], [0.413, 8.152, 1.031], [4.183, 4.189, 4.386], [4.402, 9.934, 1.651], [10.139, 9.245, 0.088], [5.052, 8.938, 7.421], [9.691, 6.429, 2.728], [7.877, 9.689, 2.184], [6.241, 8.065, 9.582], [3.719, 8.681, 3.961], [9.678, 6.51, 9.582], [2.428, 1.871, 5.863], [1.165, 8.447, 2.321], [6.802, 3.244, 3.915], [5.646, 0.238, 9.027], [8.852, 7.829, 7.323], [7.635, 5.442, 8.909], [0.01, 6.057, 8.198], [5.064, 8.988, 8.976]], "H": [[3.324, 0.046, 7.069], [9.319, 2.381, 4.267], [0.429, 2.105, 7.042], [1.315, 1.647, 1.942], [1.944, 0.208, 2.171], [7.659, 0.538, 8.057], [3.512, 0.391, 1.616], [0.383, 0.246, 2.903], [7.294, 1.254, 5.892], [9.605, 0.827, 7.655], [4.668, 0.416, 6.013], [9.097, 2.233, 6.006], [7.48, 3.028, 3.087], [7.729, 0.448, 2.742], [8.85, 6.147, 2.072], [1.803, 1.185, 6.431], [6.097, 3.496, 1.582], [5.881, 0.696, 9.978], [9.026, 5.256, 4.449], [8.135, 0.522, 4.597], [9.836, 0.218, 5.244], [5.589, 2.296, 5.804], [5.113, 0.22, 0.985], [9.823, 3.965, 3.101], [9.782, 3.687, 5.353], [9.234, 9.238, 3.855], [9.541, 2.494, 2.183], [4.386, 2.515, 1.153]], "Si": [[6.187, 4.445, 9.577], [5.759, 7.517, 1.229], [9.088, 8.239, 9.099], [0.639, 3.745, 9.484], [8.463, 10.123, 0.5], [6.297, 5.759, 6.424], [1.829, 8.226, 7.326], [5.167, 9.603, 3.287], [2.259, 9.74, 4.434], [4.478, 7.212, 4.741], [7.086, 7.179, 7.969], [3.432, 8.547, 9.747], [2.002, 2.651, 1.183], [2.893, 7.767, 2.501], [0.334, 6.796, 5.394], [2.17, 6.616, 9.17], [1.477, 9.681, 9.168], [3.885, 4.959, 1.397], [3.985, 2.537, 3.59], [3.427, 2.619, 8.495], [2.973, 5.532, 4.178], [0.98, 5.675, 1.769], [5.754, 4.899, 3.646], [8.121, 2.22, 9.959], [8.279, 4.226, 1.042], [1.712, 4.518, 6.715], [8.02, 3.846, 7.94], [4.257, 4.059, 6.206], [4.054, 4.919, 9.053], [3.988, 7.435, 6.878]]}}, "structure_relaxed_by_dft": {"cubic_cell_side_angstrom": 10.164, "positions_angstrom": {"C": [[6.696, 2.782, 8.858], [3.673, 3.085, 1.766], [4.062, 8.452, 1.275], [6.578, 9.029, 7.211], [7.425, 9.436, 6.092], [6.465, 4.423, 1.224], [9.085, 6.316, 4.174], [5.794, 2.301, 7.887], [7.24, 0.436, 5.174], [7.621, 3.363, 5.126], [9.396, 2.75, 8.656], [1.0, 5.033, 8.271], [5.781, 1.996, 3.832], [8.621, 5.54, 9.993], [0.66, 3.955, 1.204], [6.636, 8.692, 2.544], [2.797, 3.01, 6.713], [7.616, 7.965, 3.369], [7.006, 3.877, 6.353], [4.915, 1.177, 8.139], [7.02, 9.927, 8.426], [0.045, 1.679, 7.921], [7.637, 6.898, 4.159], [2.674, 5.914, 2.373], [1.575, 5.484, 5.253], [4.436, 0.166, 7.058], [4.53, 5.617, 7.219], [1.88, 2.311, 9.527], [6.027, 0.74, 4.3], [0.752, 6.801, 0.284], [9.766, 6.73, 7.06], [8.735, 8.937, 6.3], [8.816, 8.724, 2.967], [1.272, 9.812, 2.816], [9.909, 9.417, 5.708], [9.649, 3.573, 2.145], [9.046, 2.965, 5.156], [5.618, 5.576, 1.847], [2.807, 1.388, 4.632], [1.014, 8.692, 5.579], [1.173, 1.244, 8.798], [9.897, 7.859, 2.355], [7.477, 9.006, 9.544], [5.746, 3.015, 6.632], [6.312, 6.333, 4.659], [0.411, 8.13, 1.013], [4.2, 4.164, 4.385], [4.353, 9.958, 1.656], [10.154, 9.25, 0.074], [5.091, 8.988, 7.433], [9.665, 6.416, 2.719], [7.884, 9.697, 2.204], [6.213, 8.057, 9.58], [3.708, 8.64, 3.952], [9.682, 6.484, 9.57], [2.444, 1.827, 5.866], [1.15, 8.427, 2.314], [6.809, 3.201, 3.907], [5.675, 0.25, 9.069], [8.897, 7.866, 7.323], [7.622, 5.48, 8.922], [10.118, 5.996, 8.167], [5.08, 9.016, 8.988]], "H": [[3.351, 0.059, 7.113], [9.343, 2.372, 4.291], [0.44, 2.132, 6.991], [1.351, 1.715, 2.116], [1.864, 0.205, 2.107], [7.722, 0.546, 8.129], [3.437, 0.379, 1.652], [0.334, 0.206, 2.911], [7.322, 1.348, 5.808], [9.629, 0.813, 7.567], [4.681, 0.462, 6.039], [9.231, 2.352, 6.041], [7.495, 2.98, 3.085], [7.765, 0.464, 2.76], [8.815, 6.126, 2.071], [1.859, 1.119, 6.458], [6.069, 3.447, 1.531], [5.911, 0.693, 10.027], [9.009, 5.263, 4.459], [8.131, 0.51, 4.546], [9.869, 0.254, 5.272], [5.593, 2.266, 5.851], [5.024, 0.279, 0.969], [9.808, 3.999, 3.132], [9.768, 3.792, 5.243], [9.256, 9.2, 3.85], [9.552, 2.487, 2.263], [4.335, 2.501, 1.112]], "Si": [[6.175, 4.476, 9.563], [5.758, 7.526, 1.228], [9.099, 8.219, 9.102], [0.579, 3.72, 9.487], [8.471, 10.108, 0.515], [6.334, 5.766, 6.435], [1.853, 8.198, 7.318], [5.142, 9.611, 3.281], [2.253, 9.708, 4.407], [4.488, 7.193, 4.774], [7.094, 7.201, 7.988], [3.44, 8.564, 9.729], [1.974, 2.645, 1.204], [2.885, 7.755, 2.47], [0.336, 6.804, 5.376], [2.135, 6.627, 9.074], [1.493, 9.684, 9.165], [3.898, 4.956, 1.364], [3.984, 2.525, 3.565], [3.363, 2.668, 8.501], [2.998, 5.517, 4.157], [0.97, 5.668, 1.748], [5.78, 4.891, 3.64], [8.122, 2.192, 9.952], [8.282, 4.192, 1.054], [1.685, 4.497, 6.684], [8.021, 3.878, 7.95], [4.24, 4.061, 6.209], [4.018, 4.95, 9.033], [4.031, 7.462, 6.92]]}}, "run_times": ["melt and quenches on learned NEPs in LAMMPS, and an anneal on PET-MAD-S 1.6, 6 runs (121 to 123 atoms): 3,813 to 4,821 s each on 4 vCPUs (AMD EPYC, Intel Xeon).", "r²SCAN+rVV10 relaxation in VASP, 6 runs (121 to 123 atoms): 493 to 1,069 s each on 16 vCPUs (AMD EPYC).", "r²SCAN response to a field in VASP, with no result, 2 runs: 46 to 69 s each on 16 vCPUs (AMD EPYC, Intel Xeon).", "r²SCAN+rVV10 elastic constants in VASP, 6 runs (121 to 123 atoms): 758 to 1,373 s each on 16 vCPUs (AMD EPYC, Intel Xeon).", "HSE06 levels in VASP, 4 runs (121 to 122 atoms): 67 to 353 s each on 16 vCPUs (AMD EPYC, Intel Xeon).", "r²SCAN optical spectrum in VASP, 4 runs (121 to 122 atoms): 256 to 376 s each on 16 vCPUs (AMD EPYC, Intel Xeon).", "r²SCAN response to a field in VASP, 2 runs (121 to 122 atoms): 1,102 to 1,440 s each on 16 vCPUs (AMD EPYC).", "r²SCAN+rVV10 force constants in VASP, with no result: 509 s on 16 vCPUs (AMD EPYC).", "r²SCAN+rVV10 force constants in VASP (122 atoms): 579 s on 16 vCPUs (Intel Xeon)."]}